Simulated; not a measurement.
{"material": "A free film of polar orthorhombic (Pca2₁) Hf0.5Zr0.5O2 with (001) faces, 4 layers of cations thick, at its crystal's own lattice, with 1 × (F⁻ added on the polarisation's positive face and O replaced by F on its negative one) in the cell", "series": ["A free film of polar orthorhombic (Pca2₁) Hf0.5Zr0.5O2 with (001) faces, at its crystal's own lattice, with 1 × (F⁻ added on the polarisation's positive face and O replaced by F on its negative one) in the cell. What changes is the thickness.", "A free film of polar orthorhombic (Pca2₁) Hf0.5Zr0.5O2 with (001) faces, 4 layers of cations thick, at its crystal's own lattice. What changes is what cancels the polarisation's bound charge.", "A free film of a compound in the phase polar orthorhombic (Pca2₁) with (001) faces, 4 layers of cations thick, at its crystal's own lattice, with 1 × (F⁻ added on the polarisation's positive face and O replaced by F on its negative one) in the cell. What changes is the compound."], "method": "Plane-wave PAW DFT in VASP 6.6.1, with static nuclei and a 600 eV cutoff, on a neutral periodic film of Zr4Hf4O15F2 with 14 Å of vacuum and a dipole correction. It was cut from the crystal's r²SCAN+rVV10 structure (indexed on a cell of 5.249, 5.038 and 5.061 Å at 90.0°, 90.0° and 90.0°), with a face of 5.038 × 5.249 Å at 90.0°. Hf and Zr fill alternate planes, which cross the film. Energies are on a 2×2 k-mesh that is shifted off Γ. Levels are on a 2×2 one with Γ, which can miss a band's edge, and so are HSE06's energies, as differences from r²SCAN+rVV10's. One-shot HSE06 is HSE06's energy and levels on r²SCAN+rVV10's orbitals, without self-consistency. There is no vibrational energy, substrate or electrode. The learned potential PET-MAD, with an electrostatic term of ours, relaxed 768 arrangements of a face on 1 cut of the crystal, with the inside held, and then 27 whole films. It also relaxed 3 starts made from the forms that like films take at another thickness or strain, in a smaller cell or in a like compound, or from its own with Hf and Zr exchanged. With steps from PET-MAD, r²SCAN+rVV10 relaxed 2 structures, and this is the lowest that keeps the phase. The others ended +0.07 eV from it. No larger cell was searched, and no other phase unless this film or a like one fell into it. Every atom was free, with no symmetry. The other functionals' values are single points on that structure and on its crystal's. By our own marks, a film keeps its phase if at most a twentieth of its middle layers' bonds break, as few are new, and as vectors they lie within 0.35 Å of the crystal's on average. A bond that moves by over 1.2 Å counts as broken.", "known_errors": ["We have no measured energy for this sort of ending.", "The crystals' ionisation energies in HSE06, one-shot or self-consistent, against 9 from photoemission on oxides and GaN: 7% off on average (our mark is 10%), and 3 are too large in size; the changes between them are 71% off (mark 50%), and 24 of 27 go the right way. This missed our marks.", "A search with twice the effort, from another seed, found a lower form, by over 0.02 J/m², in 3 of 34 films with an ending or moved ions that keep their phase. The largest gain was 0.09 J/m², or 8% of their mean surface energy.", "The records give the forms so found, but a film with no such start may have missed as much.", "In PBEsol, Quantum ESPRESSO's energies for each area differ from VASP's by 1.1% on average, in 82 of our bare films.", "On average over the 306 of our bare Hf0.5Zr0.5O2 films that had both, one-shot HSE06 differs from self-consistent HSE06 by 0.2% in the energy for each area, +0.05 eV (+0.6%) in the ionisation energy and +0.13 eV (+2.4%) in the gap."], "doubts": ["Some of these results are doubtful; see the notes after them."], "thickness_at_the_crystal's_density_nm": 1.01, "r²SCAN+rVV10_phase": "Of the 42 bonds that its middle has as cut, it has broken 0, and it has made 0 new. As vectors they lie 0.17 Å from the crystal's. The coordination there is 6.7. So it keeps its phase.", "energies": {"about": "The film's energy over that of its crystal and the gases, for the area of its two faces, so it's their mean. The cell takes up 2 HF and gives off 1 H2O, as free molecules at 0 K.", "surface_energy_J_per_m2": {"r²SCAN+rVV10": 1.256, "r²SCAN": 1.045, "PBEsol": 1.016, "LDA": 1.156, "one-shot HSE06": 0.984, "HSE06": 0.982, "spread_as_percent_of_the_main_value": 22}, "the_compound's_usual_phase": "monoclinic (P2₁/c)", "the_film's_energy_over_that_phase's_crystal_and_the_gases_meV_per_cation": {"r²SCAN+rVV10": 557.5, "r²SCAN": 486.6, "PBEsol": 475.0, "LDA": 520.9, "one-shot HSE06": 472.7, "HSE06": 472.2}, "its_own_crystal's_part_of_that_meV_per_cation": {"r²SCAN+rVV10": 39.3, "r²SCAN": 55.3, "PBEsol": 55.8, "LDA": 43.9, "one-shot HSE06": 66.7, "HSE06": 67.1}, "energy_of_the_change_from_the_bare_film_eV": {"for": "each pair of charges", "r²SCAN+rVV10": -1.772, "r²SCAN": -1.529, "PBEsol": -1.452, "LDA": -2.004, "one-shot HSE06": -1.238, "HSE06": -1.238, "methods_agree_on_the_sign": "yes"}}, "r²SCAN+rVV10_stress": {"about": "The film's stress beyond its crystal's, as the mean of its two faces. It's positive where a face would shrink, and x is along the cell's first axis.", "surface_stress_N_per_m": {"xx": 1.54, "yy": -0.61, "xy": 2.12}}, "r²SCAN+rVV10_polarisation": {"the_crystal's_bound_charge_by_formal_charges": "0.91 e on each face of the cell (55 μC/cm²), positive on the bottom", "opposite_charge_of_the_moved_ions_e": 1, "cations'_mean_shift_against_the_anions_along_x_y_and_the_normal_A": {"in_the_crystal": [0.0, 0.0, -0.289], "in_the_film's_middle": [0.022, -0.007, -0.333]}, "about_that_shift": "The film's is the crystal's, plus the mean change in each middle cation's offset from the centre of the 8 anions that are its nearest in the unstrained crystal.", "that_shift_in_the_middle_along_the_crystal's_as_percent_of_it": 115}, "levels_eV": {"the_top's_vacuum_over_the_bottom's": {"r²SCAN+rVV10": 1.02, "r²SCAN": 1.02, "PBEsol": 0.95, "LDA": 0.96, "HSE06": 1.02}, "about_the_edges": "Against the vacuum beside each face. The film's own edges are its last filled and first empty levels, wherever in the film they lie. The crystal's edges are those of the bulk, placed by the mean potential at the middle layers' cations, so they leave out surface states and confinement.", "the_film's_own_edges": {"r²SCAN+rVV10": {"top": {"ionisation_energy": 7.38, "electron_affinity": 3.69}, "bottom": {"ionisation_energy": 6.37, "electron_affinity": 2.68}, "gap": 3.69}, "one-shot HSE06": {"top": {"ionisation_energy": 8.15, "electron_affinity": 3.22}, "bottom": {"ionisation_energy": 7.14, "electron_affinity": 2.21}, "gap": 4.94}, "HSE06": {"top": {"ionisation_energy": 8.14, "electron_affinity": 3.29}, "bottom": {"ionisation_energy": 7.12, "electron_affinity": 2.27}, "gap": 4.85}}, "the_crystal's_edges": {"r²SCAN+rVV10": {"top": {"ionisation_energy": 7.94, "electron_affinity": 3.36}, "bottom": {"ionisation_energy": 6.93, "electron_affinity": 2.35}, "gap": 4.58}, "one-shot HSE06": {"top": {"ionisation_energy": 8.69, "electron_affinity": 2.87}, "bottom": {"ionisation_energy": 7.68, "electron_affinity": 1.85}, "gap": 5.83}, "HSE06": {"top": {"ionisation_energy": 8.68, "electron_affinity": 2.95}, "bottom": {"ionisation_energy": 7.66, "electron_affinity": 1.93}, "gap": 5.73}}, "a_triplet's_energy_over_this_state_in_r²SCAN+rVV10": "about 4.6. "}, "r²SCAN+rVV10_structure": {"about": "Coordinations are Hoppe's effective ones, with their weighted bond lengths. An anion's charge is Bader's, with its hydrogens'. A face's anions are those down to 1.2 Å under its outer layer of cations.", "space_group_within_0.05_A": "P1", "its_cut_leaves_two_like_faces": false, "the_crystal": {"coordination": 6.8, "bond_A": 2.139, "bader_charge_e": 2.67, "anions": ["4 O on 3 cations at 2.11 Å, -1.33 e", "4 O on 4 cations at 2.18 Å, -1.34 e"]}, "layers_of_cations_from_the_top": {"coordination": [5.8, 6.6, 6.9, 5.3], "bond_A": [2.095, 2.14, 2.146, 2.057], "bader_charge_e": [2.65, 2.67, 2.67, 2.64]}, "spacings_between_them_A": [2.491, 2.529, 2.386], "their_changes_from_the_crystal's_percent": [-1.5, -0.1, -5.7], "each_face's_anions_and_any_foreign_ones_inside": {"top": ["1 F on 2 cations at 2.14 Å, -0.77 e", "1 O on 2 cations at 1.98 Å, -1.20 e", "2 O on 3 cations at 2.16 Å, -1.35 e"], "bottom": ["1 F on 1 cation at 2.06 Å, -0.78 e", "2 O on 2 cations at 1.98 Å, -1.27 e", "2 O on 4 cations at 2.18 Å, -1.35 e"]}, "cell_A": [[5.038, 0.0, 0.0], [-0.002, 5.249, 0.0], [0.0, 0.0, 24.0]], "fractional_positions": {"F": "0.4766 0.2813 0.7088; 0.4221 0.1999 0.2912", "O": "0.5067 0.7853 0.7047; 0.9189 0.3740 0.6357; 0.0553 0.8725 0.6314; 0.4486 0.2421 0.6049; 0.5345 0.7508 0.6008; 0.0873 0.6270 0.5293; 0.9158 0.1286 0.5260; 0.4560 0.2644 0.5007; 0.5438 0.7700 0.4970; 0.0844 0.8911 0.4297; 0.8958 0.4037 0.4284; 0.4326 0.2534 0.3963; 0.5327 0.7520 0.3882; 0.8708 0.1074 0.3412; 0.0770 0.6323 0.3241", "Zr": "0.2900 0.5552 0.6569; 0.7446 0.4666 0.5541; 0.2690 0.5400 0.4489; 0.7477 0.4580 0.3473", "Hf": "0.6990 0.0260 0.6560; 0.2606 0.9753 0.5511; 0.7207 0.0430 0.4456; 0.2300 0.9738 0.3484"}}, "notes_on_the_results": {"doubts": ["The bare film leaves this phase, so the energy of the change from it includes that, and is only rough. "]}, "run_times": ["a crystal's r²SCAN+rVV10 relaxation in VASP, with steps from PET-MAD, 6 runs (12 to 24 atoms): 219 to 776 s each on 16 vCPUs (AMD EPYC, Intel Xeon).", "a search of the faces with the learned potential PET-MAD, 5 runs (24 to 25 atoms): 127 to 533 s each on 16 vCPUs (Intel Xeon).", "a film's r²SCAN+rVV10 relaxation in VASP, with steps from PET-MAD, 10 runs (24 to 25 atoms): 247 to 2,209 s each on 16 vCPUs (AMD EPYC, Intel Xeon).", "relaxations with the learned potential PET-MAD, 4 runs (24 to 25 atoms): 30 to 41 s each on 8 vCPUs (AMD EPYC).", "a film's single points in VASP, in r²SCAN+rVV10, r²SCAN, PBEsol and the LDA, with Bader's charges by critic2, 2 runs (24 to 25 atoms): 249 to 393 s each on 16 vCPUs (AMD EPYC, Intel Xeon).", "a film's r²SCAN+rVV10 single point in VASP, as a triplet (25 atoms): 1,004 s on 16 vCPUs (Intel Xeon).", "a film's one-shot HSE06 single point in VASP, after one in r²SCAN+rVV10, 2 runs (24 to 25 atoms): 152 to 250 s each on 16 vCPUs (AMD EPYC).", "a film's HSE06 single point in VASP, after one in r²SCAN+rVV10, 2 runs (24 to 25 atoms): 1,396 to 1,801 s each on 16 vCPUs (AMD EPYC).", "a crystal's single points in VASP, in r²SCAN+rVV10, r²SCAN, PBEsol and the LDA, with Bader's charges by critic2 (12 atoms): 192 s on 8 vCPUs (AMD EPYC).", "a crystal's one-shot HSE06 single point in VASP, after one in r²SCAN+rVV10, 3 runs (12 atoms): 125 to 210 s each on 8 vCPUs (AMD EPYC).", "a crystal's HSE06 single point in VASP, after one in r²SCAN+rVV10 (12 atoms): 576 s on 16 vCPUs (Intel Xeon).", "a crystal's single points in VASP, in r²SCAN+rVV10, r²SCAN, PBEsol and the LDA, with Bader's charges by critic2, 2 runs (12 atoms): 215 to 322 s each on 16 vCPUs (AMD EPYC).", "a crystal's HSE06 single point in VASP, after one in r²SCAN+rVV10, 2 runs (12 atoms): 929 to 1,308 s each on 32 vCPUs (AMD EPYC).", "a molecule's r²SCAN+rVV10 relaxation in VASP, and its single points in the other functionals, 2 runs (2 to 3 atoms): 457 to 496 s each on 16 vCPUs (AMD EPYC)."]}